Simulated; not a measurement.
{"formula": "Sr2AgN", "space_group": "Cmcm", "property": "relaxed structure and formation energy", "method": {"name": "r²SCAN", "program": "dft", "known_error": "On compounds other than oxides and halides in our tests, it missed measured formation enthalpies by 0.06 eV per atom and volumes by 1.6% on average. Its competing phases and elements may have used any of our builds. Put on one zero, their energies agreed within 0.13 meV per atom in nine of ten, but about one magnetic run in fifty ended in another state."}, "notes": ["A learned potential took the relaxation's first steps, and DFT finished it. No distortion of lower symmetry was looked for, except any that an order of spins or orbitals brings, so the crystal may be unstable against one.", "The hull is built from a list of measured and predicted phases of these elements, in the same method. Most of those were relaxed by a learned potential and then loosely by DFT, which in a few left the potential's cell as it was.", "In our tests the cohesive energies of 22 transition metals missed by 0.4 eV per atom on average, and a compound carries its elements' errors in proportion.", "A label such as Sr1 counts that element's sites, in the structure's order.", "The formation energy is relative to fcc Sr (ferromagnetic in r²SCAN, unlike the real metal; the moments lower that metal by about 8 meV per Sr atom), fcc Ag and N₂ molecules.", "Our list of phases has no other structure of this formula, so none was compared."], "caution": "Some of these results are doubtful; see the notes after them.", "structure": {"cell": {"a": 3.781, "b": 19.47, "c": 5.261}, "sites": [["Sr", "4c", 0, 0.1046, 0.25], ["Sr", "4c", 0, 0.2848, 0.25], ["Ag", "4c", 0, 0.4653, 0.25], ["N", "4c", 0, 0.6932, 0.25]], "relaxed_in": "r²SCAN", "before_relaxation": {"source": "a calculated one from the Open Quantum Materials Database", "space_group": "Cmcm", "cell": {"a": 3.772, "b": 19.58, "c": 5.3}, "sites": [["Sr", "4c", 0, 0.1052, 0.25], ["Sr", "4c", 0, 0.2847, 0.25], ["Ag", "4c", 0, 0.4637, 0.25], ["N", "4c", 0, 0.6937, 0.25]]}}, "values": {"formation_energy_eV_per_atom": -0.53, "energy_above_hull_meV_per_atom": 10, "cohesive_energy_eV_per_atom": 3.34, "band_gap_eV": 0.0, "states_at_fermi_level_per_eV_per_atom": 0.09, "unenhanced_sommerfeld_coefficient_mJ_per_K2_per_mol_of_atoms": 0.22, "density_g_per_cm3": 5.1, "volume_Å3_per_atom": 24.21, "magnetic_order": "none", "dimensions_of_bonding": 3, "is_polar": false, "nearest_neighbours_Å": {"Sr–N": 2.56, "Ag–Ag": 2.96}, "neighbours": {"Sr1": "2 N at 2.56 Å (95° apart), 6 Ag (2 at 3.31 and 4 at 3.51 Å) and 1 Sr at 3.51 Å", "Sr2": "4 N (2 at 2.60 and 2 at 2.67 Å), 5 Sr at 3.51 Å and 1 Ag at 3.51 Å", "Ag": "4 Ag (2 at 2.96 and 2 at 3.78 Å) and 7 Sr (2 at 3.31 and 5 at 3.51 Å)", "N": "6 Sr (2 at 2.56, 2 at 2.60 and 2 at 2.67 Å) [NSr₆ octahedron, angles 84 to 96°]"}, "lowest_mixture_of_other_formulas": [{"formula": "Sr2N", "space_group": "R-3m", "share_of_atoms": 0.516, "formation_energy_eV_per_atom": -0.683, "structure_is_from": "the Materials Project"}, {"formula": "Sr6Ag16N", "space_group": "Im-3m", "share_of_atoms": 0.359, "formation_energy_eV_per_atom": -0.285, "structure_is_by_analogy": true}, {"formula": "SrN", "space_group": "C2/m", "share_of_atoms": 0.125, "formation_energy_eV_per_atom": -0.679, "structure_is_from": "the Materials Project"}], "energy_above_that_mixture_meV_per_atom": 10}, "notes_on_the_results": {"notes": ["The states at the Fermi level are averaged over about 0.1 eV. Its bands overlap so little that this average may be what gives it most of them, so they and the Sommerfeld coefficient are only rough.", "Through its 2 N, Sr1 shares an edge with 1 Sr, and corners with 8 Sr (Sr–N–Sr 95 to 179°). Through its 4 N, Sr2 shares edges with 5 Sr, and corners with 10 Sr (Sr–N–Sr 93 to 179°). That count leaves out Ag.", "The relaxed crystal is itself among the listed phases, one built by analogy.", "No moments survive from a start with parallel spins.", "It has no gap, as the valence and conduction bands overlap, by at least 0.13 eV.", "Its bands, in r²SCAN, touch or overlap only slightly, and that functional can close a real gap."]}, "run_times": {"relaxation_and_ground_state": ["The learned potential PET-MAD, first guess at the structure, which DFT may not use (8 atoms): 11 s on 4 vCPUs (Intel Xeon).", "r²SCAN single point, 4 runs (8 atoms): from 12 s (160 k-points, light settings) to 27 s (450 k-points) on 4 vCPUs (AMD EPYC), summing to 68 s.", "r²SCAN relaxation (8 atoms, 120 k-points, 4 steps): 14 s on 4 vCPUs (AMD EPYC).", "r²SCAN relaxation (8 atoms, 200 k-points, 4 steps): 12 s on 16 vCPUs (AMD EPYC).", "r²SCAN single point with band energies, 2 runs (8 atoms, 288 k-points): 13 s (bands at 220 k-points) and 23 s (bands at 670 k-points) on 16 vCPUs (AMD EPYC).", "r²SCAN single point with band energies, 2 runs (8 atoms, 288 k-points): 15 s (bands at 45 k-points) and 20 s (bands at 68 k-points) on 4 vCPUs (AMD EPYC).", "Together these used 21 vCPU-minutes."]}}